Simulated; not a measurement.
{"formula": "Gd2Pt4ZnSi3", "space_group": "P-4m2", "property": "electric field gradients and quadrupole couplings", "method": {"name": "r²SCAN", "program": "dft", "known_error": "In our tests on 74 crystals, none a known magnet or with a U, 83 quadrupole couplings lay typically 10% from the measured ones, but small ones can be far off, and in four salts with nearly degenerate d orbitals Fe's Mössbauer splittings were mostly 1.6 to 3 times too large."}, "notes": ["Spin–orbit coupling is left out, which can move the gradients at and beside Gd and Pt. In our tests it moved some heavy elements' by next to nothing, and Bi's in Bi₂Se₃ by over half.", "The gradients are those of the magnetic state, whose order, uneven filling of the orbitals or slight distortion can give a site a gradient or an asymmetry that the structure's symmetry forbids.", "The remaining notes are on the crystal's structure and ground state.", "r²SCAN can choose the wrong magnetic order in a metal."], "caution": "Some of these results are doubtful; see the notes after them.", "values": {"sites": null}, "structure": {"cell": {"a": 4.193, "c": 9.978}, "sites": [["Gd", "2g", 0, 0.5, 0.254], ["Pt", "1a", 0, 0, 0], ["Pt", "1b", 0.5, 0.5, 0], ["Pt", "2g", 0, 0.5, 0.635], ["Zn", "1c", 0.5, 0.5, 0.5], ["Si", "1d", 0, 0, 0.5], ["Si", "2g", 0, 0.5, 0.87]], "relaxed_in": "r²SCAN", "starting_structure": "a guess, made by putting other elements into another crystal's structure, and relaxing or resizing it with learned potentials"}, "ground_state": {"method": "r²SCAN", "program": "dft", "energy_above_hull_meV_per_atom": 0, "magnetic_order": "antiferromagnetic"}, "notes_on_the_results": {"notes": ["The gradients are for atoms at rest. Vzz is the tensor's principal value of largest size, in 10²¹ V/m², and η its asymmetry. A site's number counts its element's sites in the structure's order. None is given as a value, since a gradient at Pt didn't settle.", "At Pt1, Vzz = −2.34 along c and η = 0.05.", "The gradient at Pt2 didn't settle, since its Vzz of about −1.49 changes by 0.52 on a coarser mesh of k-points.", "At Pt3, Vzz = +17.0 at right angles to c and η = 0.66.", "By Löwdin's projections, Pt1's d orbitals hold 8.99 electrons, and dxy + dx²−y² − (dxz + dyz)/2 − dz² is −0.03, with z along the axis of Vzz; Pt3's d orbitals hold 9.04 electrons, and dxy + dx²−y² − (dxz + dyz)/2 − dz² is −0.09, with z along the axis of Vzz. These counts move charge from anions to cations, so they compare only between sites with like neighbours, and to about 0.03 electron. A positive imbalance makes Vzz more positive, but uneven p orbitals, which aren't counted, often outweigh it.", "Vzz at other sites: Gd +6.80, Zn −0.98, Si1 −0.31, Si2 −1.35.", "At another element's site that isn't called unsure, a coarser mesh of k-points may change the gradient by up to a quarter, or by 0.04 × 10²¹ V/m² where it is small."]}, "run_times": {"this_property": ["r²SCAN single point with electric field gradients, 2 runs (20 atoms, spin-polarised, 800 eV cutoff): 6.3 min (294 k-points) and 18 min (576 k-points) on 16 vCPUs (Intel Xeon).", "r²SCAN single point (20 atoms, 288 k-points, spin-polarised): 6.6 min on 16 vCPUs (Intel Xeon).", "Together these used 8.2 vCPU-hours."]}}